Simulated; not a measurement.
{"formula": "CuAu3", "space_group": "Pm-3m", "property": "Bader charges", "method": {"name": "r²SCAN, with Bader's analysis of the density", "program": "our DFT code", "known_error": "In our tests on over 100 crystals, our DFT code's and VASP's mean charges of an element differed by 0.01 e in the median, and by about 0.3 e at most, in perchlorates, where our DFT code's match a calculation with all the electrons."}, "notes": ["A Bader charge is not an oxidation state: in a salt it's usually smaller, and in an alloy it also counts how the atoms share the space.", "Our own script averages the atoms' charges, and gives any maximum of the density on a bond between two like atoms of a non-metal or metalloid to those atoms.", "Electrons between the atoms, as in an electride, count as an atom's unless the density has a maximum there.", "The values leave out spin–orbit coupling.", "The remaining notes are on the crystal's structure and ground state.", "A real form can lie above another if it is made at high pressure or temperature. DFT can also misrank two forms, as r²SCAN puts rutile above anatase, and hcp Co above bcc."], "caution": "The crystal's structure or ground state is in some doubt; see the notes after the results.", "structure": {"cell": {"a": 4.01}, "sites": [["Cu", "1a", 0, 0, 0], ["Au", "3c", 0, 0.5, 0.5]], "relaxed_in": "r²SCAN", "starting_structure": "a measured one from the Crystallography Open Database"}, "values": {"mean_charges_e": {"Cu": 0.42, "Au": -0.14}, "mean_basin_volumes_Å3": {"Cu": 11.4, "Au": 17.7}}, "ground_state": {"method": "r²SCAN", "program": "our DFT code", "energy_above_hull_meV_per_atom": 13, "magnetic_order": "none"}, "notes_on_the_results": {"notes": ["The remaining notes are on the crystal's structure and ground state.", "Another structure of this formula, one from Alexandria in space group P4/mmm, lies 10 meV per atom below the crystal."]}, "run_times": {"this_property": ["Our DFT code, r²SCAN single point with Bader charges (4 atoms, 3,456 k-points): 6 s on 4 vCPUs (AMD EPYC)."]}}